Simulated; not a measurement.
{"defect": "a vacancy of Si", "place": "4.5 Å into the Si₀.₇₅Ge₀.₂₅ from interface 4, the lower (001) face of Si₀.₇₅Ge₀.₂₅ under SiO₂", "stack": "HfO₂/SiO₂ on Si₀.₇₅Ge₀.₂₅(001)", "series": ["the Si vacancy in a stack of HfO₂/SiO₂ on Si₀.₇₅Ge₀.₂₅(001), by its depth at interface 4, the lower (001) face of Si₀.₇₅Ge₀.₂₅ under SiO₂"], "model": "The clean cell has 289 atoms and is 10.9 × 10.9 Å in the plane. It repeats 16 Å of Si₀.₇₅Ge₀.₂₅, 6 Å of amorphous SiO₂, 10 Å of amorphous HfO₂ and 6 Å of amorphous SiO₂, with no vacuum. The cell is a periodic stack of 16 Å of Si₀.₇₅Ge₀.₂₅(001), at Si's r²SCAN lattice in the plane, and 10 Å of amorphous HfO₂, of about 9.5 g/cm³, with 6 Å of amorphous SiO₂ between them on each side. The alloy is ordered, and its outermost plane on each face is all Si. The channel's two faces have 24 Si–O and 4 Si–H bonds, and 2 Si–Si between their own atoms. The film has just enough oxygen to close every shell. The learned potentials NEP89 and PET-MAD melted the film and cooled it over about 160 ps, with restraints that kept the faces' chosen bonds, the layers and a small dipole, and kept it from crystallising. It was chosen from several such quenches for a clean gap and a weak field in the channel, in r²SCAN, as HfO₂/SiO₂ on Si(001), whose elements were then changed. r²SCAN made and undid 12 defects in it, to let it settle, and relaxed its atoms and its period. A real interface has many local structures, and this is only one model.", "method": "Plane-wave PAW DFT in our DFT code, with waves that fade out about a cutoff of 510 eV and end at 561, the one k-point (¼, ¼, ¼) and 0.01 eV of Gaussian smearing. The meta-GGA r²SCAN and the screened hybrid HSE06 each relaxed all the atoms, at a fixed lattice. The learned potential PET-MAD, which knows no charge, relaxed 66 starts near this site and proposed 24 forms. Rough neutral single points, and then the relaxed states' orbitals, suggested which charges could be stable with the Fermi level between about -0.2 and 1.2 eV on HSE06's scale below. No charge past ±4 was tried, nor past ±2 in a cell that differs from the clean one only by an O atom or an added H. r²SCAN relaxed the likeliest forms, and some that were built by rule, with the charge +2, +1, 0, −1, −2, −3 or −4. In each charge that it held, it also relaxed any new form among the lowest two that another learned potential found from those forms and 32 or more distortions. That search had two rounds, whose starts and forms are counted together, repeats included. The second had more and other distortions, and handed up to twice as many forms to r²SCAN. Forms in which two of the alloy's own unlike atoms had changed places were dropped, and the lowest were relaxed again with those changed back. HSE06 relaxed the lowest of them and further starts, with the charge +2, +1, 0, −1, −2 or −3. Each charge's lowest state was then solved again, in every functional, with a free spin and a search for lower electronic states. A charge counts only if it stays at the defect. Its periodic images are removed by this study's own solution of Komsa and Pasquarello's model, with a Gaussian charge and a fitted dipole between layers of calculated permittivity, lined up at the far atoms. As a check, HSE06 relaxed each state again in a cell of twice the area, without that search. A layer's band edges are calculated apart, in the same functional on a k-mesh, and lined up by the potential at its inner atoms. They are the bulk material's, and lack a thin layer's confinement, though a monolayer's are those of the lone sheet. A crystal's have r²SCAN's shift from spin–orbit coupling, which nothing else has, and a glass's lie in the tails of its bands. No energy has vibrations or temperature.", "known_errors": "Against 10 measured levels of dangling bonds at Si and SiC under SiO₂, HSE06 was 0.58 eV off on average (28% of the gap). That failed our check, as it did no better between like cases than predicting no change. On Si its +1/0 levels were on average 0.31 eV too low (28%), and its 0/−1 levels 0.13 eV too high (12%). On SiC those of a C adatom over a second-layer C, which may not be the measured centre, were 2.01 eV too high (62%). Against 46 measured levels of main-group defects in bulk crystals, placed in the middle of such stacks' channels, HSE06 gave a value for 43, and was 0.13 eV off on average (7% of the gap). That missed our marks, but beat predicting no change between like cases. Against 24 measured levels of transition metals placed likewise, HSE06 was 0.18 eV off on average (13% of the gap). That passed our check. Against 9 measured levels in insulators, which are less surely assigned, HSE06 gave a value for 7, and was 0.54 eV off on average (8% of the insulator's calculated gap), mostly too low. That missed our marks, but beat predicting no change between like cases. Against 36 measured valence offsets at insulators, HSE06 was 0.73 eV off on average (36% of their size), mostly too low. That missed our marks, but beat predicting no change between like cases. HSE06's isotropic hyperfine couplings were a median of 22% from 9 measured ones. That missed our marks, but beat predicting no change between like cases. This stack's HSE06 barrier for holes from amorphous HfO₂ into amorphous SiO₂, as a mean over its interfaces, is 0.54 eV (53%) under the median of 2 laboratories' measurements. A 4×4 k-mesh moved r²SCAN's formation energies of seven defects by up to 0.03 eV (about 1%) in a stack on Si that is 12 Å wide, and a Si vacancy's by 0.18 eV (about 5%) in one of 11 Å. The search for forms had one round unless the method says two, and it can miss a lower one, above all in a glass. After one round, a harder search put some charge over 0.1 eV lower in r²SCAN in 18 of 70 random defects, by 0.55 eV on average (19% of those formation energies) and up to 1.3. After two, a third round did so in 8 of 50 others, by 0.47 eV on average (23% of those formation energies) and up to 1.0. A state with fewer than two unpaired electrons had our DFT code's light search for lower electronic states, and its standard one lowered none of 180 such states. In 139 defects, VASP's r²SCAN levels on the same structures differed by 0.02 eV on average (0.8% of the first layer's HSE06 gap).", "notes": ["In r²SCAN charge +1 lies 0.12 eV lower, by its relaxation alone, once the defect has moved to a site nearby, which isn't counted here.", "In r²SCAN charge 0 lies 0.30 eV lower, by its relaxation alone, once the defect has moved to a site nearby, which isn't counted here.", "In HSE06 charge −1 lies 0.17 eV lower, by its relaxation alone, once the defect has moved to a site nearby, which isn't counted here.", "In HSE06's charge −2 a neighbouring Ge has moved into the vacant site and left its own, which makes another defect. So a level between such a charge and another joins two different defects.", "A cell of twice the area moves HSE06's energy of charge +2 by +0.24 eV, +1 by +0.27 eV, −1 by +0.28 eV and −2 by +0.23 eV, so the values aren't converged to better than that.", "At a level outside the gap of Si₀.₇₅Ge₀.₂₅, one of the two charges would in time give its carrier to those bands. It stays at the defect here, since this thin cell's gap is wider or its own atoms hold it."], "conventions": "Edges, levels and orbitals count from each functional's own valence edge of Si₀.₇₅Ge₀.₂₅, where that layer comes nearest to the defect. A formation energy has the Fermi level there, and exchanges atoms with Si. A solid element has its r²SCAN structure, a dense k-mesh, and no spin unless it's Cr, Mn, Fe, Co or Ni. Atoms keep their numbers in the clean stack. The near atoms' places count from the defect's centre, with z across the layers. Each is at its periodic image nearest that, so a bond may cross the cell's edge. An IAO charge is an atom's charge in our DFT code's intrinsic atomic orbitals. A distortion includes any shift of whole layers against each other, which so small a cell can exaggerate.", "the_site_in_the_clean_stack_in_HSE06": {"atoms": [{"atom": "Si29", "bonds_angstrom": ["Si 2.346", "Si 2.357", "Si 2.368", "Ge 2.382"], "bond_angles_degrees": [106.5, 108.2, 108.3, 110.8, 111.1, 111.9], "iao_charge": 0.02}], "distances_between_its_neighbours_angstrom": [3.8, 3.82, 3.83, 3.88, 3.91, 3.91]}, "band_edges_eV": {"HSE06": {"Si₀.₇₅Ge₀.₂₅": {"valence": 0.0, "conduction": 0.91}, "amorphous HfO₂": {"valence": -3.49, "conduction": 2.07}, "amorphous SiO₂": {"valence": -4.06, "conduction": 3.42}}, "HISS": {"Si₀.₇₅Ge₀.₂₅": {"valence": 0.0, "conduction": 1.17}, "amorphous HfO₂": {"valence": -3.92, "conduction": 2.44}, "amorphous SiO₂": {"valence": -4.59, "conduction": 3.95}}, "TASK": {"Si₀.₇₅Ge₀.₂₅": {"valence": 0.0, "conduction": 0.84}, "amorphous HfO₂": {"valence": -3.23, "conduction": 2.08}, "amorphous SiO₂": {"valence": -3.84, "conduction": 4.65}}, "r²SCAN": {"Si₀.₇₅Ge₀.₂₅": {"valence": 0.0, "conduction": 0.57}, "amorphous HfO₂": {"valence": -2.98, "conduction": 1.47}, "amorphous SiO₂": {"valence": -3.45, "conduction": 2.91}}, "G₀W₀ from HSE06, in the bulk crystal, on HSE06's scale, with no like correction to the defect's levels": {"known_error": "G₀W₀'s edges aren't shown to be better than the hybrids'. It has no vertex terms or vibrations, its gap of Si is 1.41 eV, or 26% over the 1.12 measured at room temperature, and a start from r²SCAN made seven crystals' gaps 6 to 15% narrower.", "Si₀.₇₅Ge₀.₂₅": {"valence": -0.55, "conduction": 0.63}}}, "lowest held charges as the Fermi level rises through the gap of Si₀.₇₅Ge₀.₂₅": {"HSE06": ["0", "−1", "−2"], "HISS": ["+1", "0", "−1", "−2"], "TASK": ["0", "−1", "−2"], "r²SCAN": ["0", "−1", "−2"]}, "charge_transition_levels": [{"charges": "+2/+1", "eV": {"HSE06": -0.37, "HISS": -0.32, "TASK": -0.5}, "against Si₀.₇₅Ge₀.₂₅": {"under the valence edge": ["HSE06", "HISS", "TASK"]}, "in_HSE06": {"both_charges_can_be_the_lowest": true, "mass_weighted_distortion_angstrom_root_u": 2.2, "from the edges of Si₀.₇₅Ge₀.₂₅, eV": {"over_valence": -0.37, "under_conduction": 1.28}, "from the edges of amorphous HfO₂, eV": {"over_valence": 3.12, "under_conduction": 2.44}, "from the edges of amorphous SiO₂, eV": {"over_valence": 3.69, "under_conduction": 3.78}, "at the fixed atoms of charge +2": {"vertical_level_eV": -0.19}, "eV in a cell of twice the area": -0.33}}, {"charges": "+1/0", "eV": {"HSE06": -0.02, "HISS": 0.23, "TASK": -0.16, "r²SCAN": -0.15}, "against Si₀.₇₅Ge₀.₂₅": {"under the valence edge": ["HSE06", "TASK", "r²SCAN"], "in the gap": ["HISS"]}, "in_HSE06": {"both_charges_can_be_the_lowest": true, "mass_weighted_distortion_angstrom_root_u": 8.5, "from the edges of Si₀.₇₅Ge₀.₂₅, eV": {"over_valence": -0.02, "under_conduction": 0.93}, "from the edges of amorphous HfO₂, eV": {"over_valence": 3.47, "under_conduction": 2.09}, "from the edges of amorphous SiO₂, eV": {"over_valence": 4.04, "under_conduction": 3.43}, "at the fixed atoms of charge +1": {"vertical_level_eV": 0.2, "relaxation_energy_eV": 0.21}, "eV in a cell of twice the area": -0.15}}, {"charges": "0/−1", "eV": {"HSE06": 0.39, "HISS": 0.59, "TASK": 0.31}, "against Si₀.₇₅Ge₀.₂₅": {"in the gap": ["HSE06", "HISS", "TASK", "r²SCAN"]}, "in_HSE06": {"both_charges_can_be_the_lowest": true, "mass_weighted_distortion_angstrom_root_u": 2.5, "from the edges of Si₀.₇₅Ge₀.₂₅, eV": {"over_valence": 0.39, "under_conduction": 0.53}, "from the edges of amorphous HfO₂, eV": {"over_valence": 3.87, "under_conduction": 1.68}, "from the edges of amorphous SiO₂, eV": {"over_valence": 4.44, "under_conduction": 3.03}, "at the fixed atoms of charge 0": {"vertical_level_eV": 0.58, "relaxation_energy_eV": 0.19}, "at the fixed atoms of charge −1": {"vertical_level_eV": 0.2, "relaxation_energy_eV": 0.18}, "eV in a cell of twice the area": 0.53}}, {"charges": "−1/−2", "eV": {"HSE06": 0.65, "HISS": 0.99, "TASK": 0.55, "r²SCAN": 0.42}, "against Si₀.₇₅Ge₀.₂₅": {"in the gap": ["HSE06", "HISS", "TASK", "r²SCAN"]}, "in_HSE06": {"both_charges_can_be_the_lowest": true, "note": "The two charges differ in their bonds, so the distortion and any relaxation energy include that rebonding, which may have a barrier.", "from the edges of Si₀.₇₅Ge₀.₂₅, eV": {"over_valence": 0.65, "under_conduction": 0.26}, "from the edges of amorphous HfO₂, eV": {"over_valence": 4.14, "under_conduction": 1.42}, "from the edges of amorphous SiO₂, eV": {"over_valence": 4.71, "under_conduction": 2.77}, "at the fixed atoms of charge −2": {"vertical_level_eV": 0.47, "relaxation_energy_eV": 0.18}, "eV in a cell of twice the area": 0.6}}], "U = E(q+1) + E(q−1) − 2E(q), in eV, by q": {"+1": {"HSE06": 0.35, "HISS": 0.55, "TASK": 0.33}, "0": {"HSE06": 0.4, "HISS": 0.36, "TASK": 0.48, "r²SCAN": 0.32}, "−1": {"HSE06": 0.26, "HISS": 0.4, "TASK": 0.24, "r²SCAN": 0.25}}, "charge_states": [{"charge": "+2", "formation_energy_eV": {"HSE06": 3.94, "HISS": 4.28}, "in_HSE06": {"net_spin_moment_mu_B": 0, "atoms": [{"atom": "Si37", "bonds_angstrom": {"Si30": 2.354, "Ge46": 2.418, "Ge45": 2.467}, "bond_angles_degrees": [100.0, 101.3, 106.2], "iao_charge": 0.04, "iao_charge_in_the_clean_stack": 0.04}, {"atom": "Si18", "bonds_angstrom": {"Si13": 2.334, "Ge10": 2.376, "Ge26": 2.381}, "bond_angles_degrees": [108.4, 112.0, 113.6], "iao_charge": 0.09, "iao_charge_in_the_clean_stack": 0.05}, {"atom": "Si36", "bonds_angstrom": {"Si42": 2.313, "Si47": 2.338, "Si28": 2.343}, "bond_angles_degrees": [116.1, 117.8, 117.9], "iao_charge": 0.19, "iao_charge_in_the_clean_stack": 0.01}, {"atom": "Ge23", "bonds_angstrom": {"Si14": 2.431, "Ge32": 2.504, "Ge15": 2.511}, "bond_angles_degrees": [97.4, 103.3, 104.0], "iao_charge": -0.05, "iao_charge_in_the_clean_stack": -0.03}], "distances_across_the_defect_angstrom": {"Si37–Ge23": 2.99, "Si18–Ge23": 3.66, "Si37–Si18": 3.73, "Si37–Si36": 3.95, "Si36–Ge23": 4.07, "Si18–Si36": 4.38}, "largest_move_of_a_host_atom_angstrom": {"within 5 Å": 0.43, "beyond": 0.19}, "localised_orbitals": [{"eV": -0.15, "spin": "both", "filling": 0.0, "share_on_the_near_atoms": 0.59, "largest_shares": {"Si36": 0.34, "Si37": 0.05}}, {"eV": 0.08, "spin": "both", "filling": 0.0, "share_on_the_near_atoms": 0.63, "largest_shares": {"Si18": 0.2, "Si37": 0.12, "Si36": 0.06, "Ge23": 0.04}}, {"eV": 0.48, "spin": "both", "filling": 0.0, "share_on_the_near_atoms": 0.6, "largest_shares": {"Ge23": 0.17, "Si37": 0.1, "Si18": 0.09, "Ge45": 0.05}}], "included_correction_for_periodic_images_eV": -0.35, "near_atoms_angstrom": {"Si37": [1.33, 1.01, 1.1], "Ge23": [1.39, -1.01, -1.1], "Si18": [-1.33, 1.4, -1.49], "Si36": [-1.54, -1.64, 1.65], "Ge45": [0.02, 2.46, 2.61], "Ge15": [0.03, -2.56, -2.54], "Si30": [2.71, 2.59, 0.03], "Ge26": [-2.66, 2.67, 0.02], "Ge46": [2.73, -0.13, 2.7], "Si42": [-2.66, 0.01, 2.82], "Si28": [-2.72, -2.78, -0.02], "Si13": [0.09, 2.76, -2.76], "Ge32": [2.81, -2.76, 0.0], "Ge10": [-2.77, 0.05, -2.8], "Si14": [2.89, 0.05, -2.68], "Si47": [0.09, -2.82, 2.84], "Si21": [1.32, 4.04, -1.22]}}, "change of HSE06's formation energy in a cell of twice the area, eV": 0.24}, {"charge": "+1", "formation_energy_eV": {"HSE06": 3.57, "HISS": 3.96, "r²SCAN": 3.51}, "in_HSE06": {"net_spin_moment_mu_B": 1, "atoms": [{"atom": "Si37", "bonds_angstrom": {"Si30": 2.352, "Ge46": 2.427, "Ge45": 2.477}, "bond_angles_degrees": [99.2, 101.4, 105.8], "iao_charge": 0.06, "iao_charge_in_the_clean_stack": 0.04}, {"atom": "Si18", "bonds_angstrom": {"Si13": 2.336, "Ge10": 2.382, "Ge26": 2.385}, "bond_angles_degrees": [107.7, 112.1, 113.5], "iao_charge": 0.1, "iao_charge_in_the_clean_stack": 0.05}, {"atom": "Si36", "bonds_angstrom": {"Si42": 2.338, "Si28": 2.352, "Si47": 2.353}, "bond_angles_degrees": [110.4, 111.7, 112.5], "iao_charge": -0.04, "iao_charge_in_the_clean_stack": 0.01}, {"atom": "Ge23", "bonds_angstrom": {"Si14": 2.43, "Ge32": 2.517, "Ge15": 2.52}, "bond_angles_degrees": [96.4, 102.9, 103.5], "iao_charge": -0.03, "iao_charge_in_the_clean_stack": -0.03}], "distances_across_the_defect_angstrom": {"Si37–Ge23": 2.93, "Si18–Ge23": 3.62, "Si37–Si18": 3.69, "Si37–Si36": 3.69, "Si36–Ge23": 3.78, "Si18–Si36": 4.12}, "largest_move_of_a_host_atom_angstrom": {"within 5 Å": 0.45, "beyond": 0.2}, "hirshfeld_spins": {"Si36": 0.48}, "hyperfine_couplings_MHz": [{"atom": "Si36", "isotope": "Si-29", "isotropic": -274.3, "principal_values": [-394.8, -214.3, -214.0]}, {"atom": "Si37", "isotope": "Si-29", "isotropic": -59.9, "principal_values": [-65.2, -58.7, -55.8]}, {"atom": "Ge51", "isotope": "Ge-73", "isotropic": -14.4, "principal_values": [-18.5, -12.6, -12.1]}, {"atom": "Si28", "isotope": "Si-29", "isotropic": -2.8, "principal_values": [-6.5, -2.1, 0.2]}], "localised_orbitals": [{"eV": -0.61, "spin": "up", "filling": 1.0, "share_on_the_near_atoms": 0.54, "largest_shares": {"Si36": 0.28}}, {"eV": 0.22, "spin": "down", "filling": 0.0, "share_on_the_near_atoms": 0.6, "largest_shares": {"Si18": 0.21, "Si37": 0.13, "Si27": 0.03, "Ge17": 0.03}}, {"eV": 0.24, "spin": "up", "filling": 0.0, "share_on_the_near_atoms": 0.61, "largest_shares": {"Si18": 0.23, "Si37": 0.12}}, {"eV": 0.57, "spin": "down", "filling": 0.0, "share_on_the_near_atoms": 0.65, "largest_shares": {"Si36": 0.32, "Ge23": 0.05}}], "included_correction_for_periodic_images_eV": -0.09, "near_atoms_angstrom": {"Si37": [1.33, 1.01, 1.06], "Ge23": [1.39, -0.98, -1.08], "Si18": [-1.31, 1.4, -1.48], "Si36": [-1.36, -1.48, 1.47], "Ge45": [0.01, 2.44, 2.6], "Ge15": [0.04, -2.55, -2.52], "Ge26": [-2.65, 2.66, 0.03], "Si30": [2.72, 2.59, 0.03], "Ge46": [2.72, -0.13, 2.7], "Si28": [-2.69, -2.76, 0.02], "Si42": [-2.65, -0.06, 2.8], "Si13": [0.1, 2.76, -2.76], "Ge10": [-2.77, 0.04, -2.79], "Ge32": [2.8, -2.76, 0.01], "Si14": [2.9, 0.05, -2.68], "Si47": [0.05, -2.81, 2.81], "Si21": [1.33, 4.04, -1.22]}}, "change of HSE06's formation energy in a cell of twice the area, eV": 0.27}, {"charge": "0", "formation_energy_eV": {"HSE06": 3.55, "HISS": 4.19, "r²SCAN": 3.37}, "in_HSE06": {"net_spin_moment_mu_B": 0, "atoms": [{"atom": "Si37", "bonds_angstrom": {"Ge45": 2.4, "Ge46": 2.402, "Si30": 2.517}, "bond_angles_degrees": [97.1, 97.4, 105.6], "iao_charge": 0.05, "iao_charge_in_the_clean_stack": 0.04}, {"atom": "Si18", "bonds_angstrom": {"Si13": 2.352, "Ge10": 2.409, "Ge26": 2.501}, "bond_angles_degrees": [101.1, 103.1, 109.9], "iao_charge": 0.01, "iao_charge_in_the_clean_stack": 0.05}, {"atom": "Si36", "bonds_angstrom": {"Si42": 2.367, "Si47": 2.376, "Si28": 2.553}, "bond_angles_degrees": [101.0, 101.2, 108.1], "iao_charge": 0.0, "iao_charge_in_the_clean_stack": 0.01}, {"atom": "Ge23", "bonds_angstrom": {"Si14": 2.414, "Ge15": 2.448, "Ge32": 2.604}, "bond_angles_degrees": [97.5, 97.9, 108.4], "iao_charge": -0.07, "iao_charge_in_the_clean_stack": -0.03}], "distances_across_the_defect_angstrom": {"Si37–Si36": 2.84, "Si18–Ge23": 3.09, "Si37–Ge23": 3.39, "Si37–Si18": 3.58, "Si36–Ge23": 3.59, "Si18–Si36": 3.72}, "largest_move_of_a_host_atom_angstrom": {"within 5 Å": 0.53, "beyond": 0.14}, "localised_orbitals": [{"eV": -0.51, "spin": "both", "filling": 1.0, "share_on_the_near_atoms": 0.56, "largest_shares": {"Ge23": 0.08, "Si36": 0.08, "Si37": 0.07, "Si18": 0.07}}, {"eV": 0.57, "spin": "both", "filling": 0.0, "share_on_the_near_atoms": 0.61, "largest_shares": {"Si37": 0.17, "Si36": 0.15, "Si30": 0.08, "Si28": 0.06}}, {"eV": 0.98, "spin": "both", "filling": 0.0, "share_on_the_near_atoms": 0.61, "largest_shares": {"Si18": 0.18, "Ge23": 0.15, "Ge32": 0.07, "Si27": 0.05}}], "included_correction_for_periodic_images_eV": 0.0, "near_atoms_angstrom": {"Si37": [1.01, 0.91, 1.4], "Ge23": [1.14, -1.01, -1.4], "Si36": [-1.01, -1.09, 1.48], "Si18": [-1.08, 1.14, -1.5], "Si30": [2.53, 2.44, 0.1], "Si28": [-2.52, -2.56, 0.04], "Ge26": [-2.54, 2.56, -0.04], "Ge32": [2.66, -2.64, -0.05], "Ge45": [-0.03, 2.59, 2.76], "Si42": [-2.61, 0.02, 2.82], "Ge15": [-0.01, -2.7, -2.75], "Ge46": [2.7, -0.09, 2.78], "Si13": [0.07, 2.72, -2.79], "Si47": [0.08, -2.72, 2.83], "Ge10": [-2.73, 0.02, -2.85], "Si14": [2.86, 0.01, -2.75], "Si21": [1.27, 3.98, -1.21]}}, "change of HSE06's formation energy in a cell of twice the area, eV": 0.14, "higher_forms_without_the_electronic_search": {"HSE06": [{"eV_higher": 0.17, "net_spin_moment_mu_B": 0}], "r²SCAN": [{"eV_higher": 0.18, "net_spin_moment_mu_B": 0}]}}, {"charge": "−1", "formation_energy_eV": {"HSE06": 3.94, "HISS": 4.78, "r²SCAN": 3.54}, "in_HSE06": {"net_spin_moment_mu_B": 1, "atoms": [{"atom": "Si37", "bonds_angstrom": {"Ge46": 2.398, "Ge45": 2.398, "Si30": 2.421}, "bond_angles_degrees": [99.0, 99.0, 103.1], "iao_charge": -0.07, "iao_charge_in_the_clean_stack": 0.04}, {"atom": "Si18", "bonds_angstrom": {"Si13": 2.365, "Ge10": 2.421, "Ge26": 2.523}, "bond_angles_degrees": [99.8, 101.1, 109.4], "iao_charge": 0.05, "iao_charge_in_the_clean_stack": 0.05}, {"atom": "Si36", "bonds_angstrom": {"Si42": 2.365, "Si47": 2.375, "Si28": 2.46}, "bond_angles_degrees": [102.6, 103.0, 105.1], "iao_charge": -0.12, "iao_charge_in_the_clean_stack": 0.01}, {"atom": "Ge23", "bonds_angstrom": {"Si14": 2.433, "Ge15": 2.464, "Ge32": 2.637}, "bond_angles_degrees": [95.8, 95.8, 107.3], "iao_charge": -0.02, "iao_charge_in_the_clean_stack": -0.03}], "distances_across_the_defect_angstrom": {"Si18–Ge23": 2.93, "Si37–Si36": 3.11, "Si37–Ge23": 3.31, "Si36–Ge23": 3.5, "Si37–Si18": 3.52, "Si18–Si36": 3.64}, "largest_move_of_a_host_atom_angstrom": {"within 5 Å": 0.5, "beyond": 0.14}, "hirshfeld_spins": {"Si37": 0.21, "Si36": 0.2, "Si30": 0.08, "Si28": 0.06}, "hyperfine_couplings_MHz": [{"atom": "Si37", "isotope": "Si-29", "isotropic": -473.6, "principal_values": [-514.9, -456.2, -449.7]}, {"atom": "Si36", "isotope": "Si-29", "isotropic": -387.9, "principal_values": [-429.3, -369.8, -364.8]}, {"atom": "Si30", "isotope": "Si-29", "isotropic": -100.5, "principal_values": [-114.8, -95.7, -91.0]}, {"atom": "Si38", "isotope": "Si-29", "isotropic": -86.1, "principal_values": [-94.3, -83.1, -80.7]}], "localised_orbitals": [{"eV": -0.02, "spin": "down", "filling": 1.0, "share_on_the_near_atoms": 0.61, "largest_shares": {"Si36": 0.13, "Si37": 0.11, "Ge23": 0.06, "Si18": 0.06}}, {"eV": 0.23, "spin": "up", "filling": 1.0, "share_on_the_near_atoms": 0.64, "largest_shares": {"Si37": 0.18, "Si36": 0.16, "Si30": 0.07, "Si28": 0.06}}, {"eV": 0.96, "spin": "down", "filling": 0.0, "share_on_the_near_atoms": 0.62, "largest_shares": {"Si37": 0.17, "Si36": 0.16, "Si30": 0.07, "Si28": 0.06}}, {"eV": 1.26, "spin": "up", "filling": 0.0, "share_on_the_near_atoms": 0.6, "largest_shares": {"Si18": 0.17, "Ge23": 0.15, "Ge32": 0.08, "Si27": 0.05}}, {"eV": 1.29, "spin": "down", "filling": 0.0, "share_on_the_near_atoms": 0.6, "largest_shares": {"Si18": 0.16, "Ge23": 0.15, "Ge32": 0.08, "Si27": 0.05}}], "included_correction_for_periodic_images_eV": -0.08, "near_atoms_angstrom": {"Ge23": [1.06, -0.96, -1.37], "Si37": [1.11, 1.0, 1.3], "Si18": [-1.05, 1.07, -1.48], "Si36": [-1.1, -1.18, 1.38], "Ge26": [-2.52, 2.52, -0.03], "Si30": [2.6, 2.51, 0.13], "Si28": [-2.58, -2.63, 0.06], "Ge32": [2.62, -2.61, -0.03], "Ge45": [0.02, 2.59, 2.73], "Si42": [-2.61, -0.04, 2.79], "Ge15": [-0.03, -2.69, -2.73], "Ge46": [2.71, -0.04, 2.76], "Si13": [0.08, 2.7, -2.77], "Si47": [0.03, -2.72, 2.8], "Si14": [2.83, 0.02, -2.72], "Ge10": [-2.74, 0.0, -2.84], "Si21": [1.29, 3.99, -1.2]}}, "change of HSE06's formation energy in a cell of twice the area, eV": 0.28}, {"charge": "−2", "formation_energy_eV": {"HSE06": 4.59, "HISS": 5.77, "r²SCAN": 3.96}, "in_HSE06": {"net_spin_moment_mu_B": 0, "atoms": [{"atom": "Si37", "bonds_angstrom": {"Si30": 2.334, "Ge46": 2.384, "Ge45": 2.412, "Ge23": 2.536}, "bond_angles_degrees": [104.4, 105.0, 107.7, 108.0, 108.1, 122.9], "iao_charge": 0.0, "iao_charge_in_the_clean_stack": 0.04}, {"atom": "Si18", "bonds_angstrom": {"Si13": 2.362, "Ge10": 2.407, "Ge26": 2.47, "Ge23": 2.569}, "bond_angles_degrees": [103.6, 104.2, 108.8, 109.6, 111.6, 118.9], "iao_charge": 0.04, "iao_charge_in_the_clean_stack": 0.05}, {"atom": "Si36", "bonds_angstrom": {"Si28": 2.37, "Si47": 2.374, "Si42": 2.392, "Ge23": 2.524}, "bond_angles_degrees": [102.9, 105.5, 106.8, 107.6, 111.0, 122.8], "iao_charge": -0.04, "iao_charge_in_the_clean_stack": 0.01}, {"atom": "Ge23", "bonds_angstrom": {"Si36": 2.524, "Si37": 2.536, "Si18": 2.569}, "bond_angles_degrees": [93.3, 94.8, 98.1], "iao_charge": 0.05, "iao_charge_in_the_clean_stack": -0.03}, {"atom": "Si14", "bonds_angstrom": {"Si5": 2.326, "Si22": 2.34, "Si8": 2.402}, "bond_angles_degrees": [93.6, 106.7, 112.4], "iao_charge": -0.33, "iao_charge_in_the_clean_stack": -0.09}, {"atom": "Ge15", "bonds_angstrom": {"Si4": 2.388, "Si20": 2.416, "Si7": 2.428}, "bond_angles_degrees": [100.9, 102.2, 103.2], "iao_charge": -0.34, "iao_charge_in_the_clean_stack": -0.21}, {"atom": "Ge32", "bonds_angstrom": {"Si40": 2.384, "Si39": 2.425, "Si24": 2.531}, "bond_angles_degrees": [100.5, 102.1, 103.2], "iao_charge": -0.14, "iao_charge_in_the_clean_stack": -0.07}], "distances_across_the_defect_angstrom": {"Si36–Ge23": 2.52, "Si37–Ge23": 2.54, "Si18–Ge23": 2.57, "Si37–Si36": 3.68, "Si37–Si18": 3.76, "Si18–Si36": 3.85}, "new_bonds_angstrom": {"Si18–Ge23": 2.57, "Ge23–Si36": 2.52, "Ge23–Si37": 2.54}, "broken_bonds_angstrom": {"Si14–Ge23": 3.16, "Ge15–Ge23": 2.85, "Ge23–Ge32": 2.97}, "largest_move_of_a_host_atom_angstrom": {"within 5 Å": 1.6, "beyond": 0.17}, "localised_orbitals": [{"eV": 0.44, "spin": "both", "filling": 1.0, "share_on_the_near_atoms": 0.53, "largest_shares": {"Si14": 0.23, "Ge15": 0.08, "Ge32": 0.06, "Si8": 0.04}}, {"eV": 0.52, "spin": "both", "filling": 1.0, "share_on_the_near_atoms": 0.53, "largest_shares": {"Ge15": 0.14, "Ge32": 0.1, "Si14": 0.08, "Si37": 0.06}}, {"eV": 1.44, "spin": "both", "filling": 0.0, "share_on_the_near_atoms": 0.43, "largest_shares": {"Ge23": 0.1, "Ge32": 0.08, "Si18": 0.05, "Ge15": 0.04}}], "included_correction_for_periodic_images_eV": -0.34, "near_atoms_angstrom": {"Ge23": [0.4, -0.54, -0.41], "Si37": [1.4, 1.12, 1.22], "Si18": [-1.18, 1.17, -1.51], "Si36": [-1.21, -1.47, 1.29], "Ge15": [0.09, -2.45, -2.5], "Ge32": [2.56, -2.54, -0.04], "Ge26": [-2.59, 2.59, -0.07], "Ge45": [0.05, 2.54, 2.64], "Si14": [2.64, -0.11, -2.59], "Si42": [-2.57, -0.08, 2.69], "Si30": [2.76, 2.59, 0.02], "Si28": [-2.67, -2.79, -0.03], "Si13": [0.08, 2.71, -2.78], "Ge46": [2.8, -0.08, 2.74], "Si47": [0.06, -2.82, 2.78], "Ge10": [-2.77, -0.01, -2.87], "Si21": [1.31, 4.01, -1.23], "Si22": [4.11, 1.16, -1.28], "Si20": [-1.21, -4.11, -1.33], "Si39": [1.48, -4.13, 1.43], "Si40": [4.15, -1.48, 1.39], "Si4": [-1.52, -1.63, -4.06], "Si5": [1.94, 1.73, -3.84], "Si7": [1.55, -3.81, -3.87], "Si8": [3.8, -1.57, -4.11], "Si24": [4.09, -4.03, -1.4]}}, "change of HSE06's formation energy in a cell of twice the area, eV": 0.23}], "charges_tried_and_not_held": {"HSE06": {"−3": "the charge or a change of bonds went elsewhere in the stack"}, "r²SCAN": {"+2": "a hole lay in the stack's own filled states, wholly or in part", "−3": "the charge or a change of bonds went elsewhere in the stack", "−4": "the charge or a change of bonds went elsewhere in the stack"}}, "agreement_of_the_functionals": {"formation_energies_of_one_sign": "5 of 5"}, "run_times": ["r²SCAN relaxation in our DFT code, 21 runs (288 to 289 atoms): 197 to 1,263 s each on 16 vCPUs (AMD EPYC, AMD EPYC 9755, Intel Xeon, Intel Xeon 6975P-C).", "search of the defect's forms with the learned potential PET-MAD, 2 runs (288 atoms): 488 to 574 s each on 16 vCPUs (AMD EPYC).", "r²SCAN single point with a search for lower states in our DFT code, 7 runs (288 to 289 atoms): 242 to 860 s each on 32 vCPUs (AMD EPYC, Intel Xeon).", "r²SCAN rough single points on the proposed forms in our DFT code, 3 runs (288 atoms): 228 to 308 s each on 16 vCPUs (AMD EPYC, Intel Xeon).", "r²SCAN relaxation in our DFT code, 18 runs (288 atoms): 78 to 4,978 s each on 32 vCPUs (AMD EPYC, Intel Xeon).", "relaxations with a learned potential, and not DFT, 10 runs (288 atoms): 3 to 8 s each on one shared H100.", "r²SCAN single point with a search for lower states in our DFT code, 11 runs (288 atoms): 21 to 63 s each on one H100.", "r²SCAN relaxation in our DFT code, 47 runs (288 atoms): 15 to 56 s each on one H100.", "HSE06 relaxation in our DFT code (289 atoms): 642 s on 32 vCPUs (AMD EPYC).", "HSE06 single point with a search for lower states in our DFT code (289 atoms): 87 s on one H200.", "HSE06 relaxation in our DFT code, 26 runs (288 to 578 atoms): 27 to 172 s each on one H100.", "HSE06 single point with a search for lower states in our DFT code, 16 runs (288 atoms): 70 to 323 s each on one H100.", "HISS single point with a search for lower states in our DFT code, 6 runs (288 to 289 atoms): 85 to 113 s each on one H100.", "TASK single point with a search for lower states in our DFT code, 5 runs (288 atoms): 21 to 78 s each on one H100.", "TASK single point with a search for lower states in our DFT code (289 atoms): 222 s on 32 vCPUs (AMD EPYC)."]}